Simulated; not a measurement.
{"formula": "Ce3Ni2Sn7", "space_group": "Cmmm", "property": "magnetic ground state among collinear orders", "method": {"name": "r²SCAN", "program": "dft", "known_error": "On compounds of Ce, Yb and the actinides in our tests, it told rightly whether a magnet has a net moment or is an antiferromagnet in 29 of 41, and gave moments to 30 of 43 that have no magnetic order."}, "notes": ["The moments are spins alone, and a site's is that within a sphere whose radius is about 0.4 of its atom's shortest bond.", "A label such as Ce1 counts that element's sites, in the structure's order.", "The polarisation is averaged over about 0.1 eV.", "r²SCAN leaves the 4f electron of trivalent Ce at the Fermi level, which can make an insulator a metal. A partly filled 4f shell has several states in r²SCAN, and a calculation can end in one that is up to 0.1 eV per atom above the lowest.", "r²SCAN can give a metal moments that are too large, or that the real one lacks, and can choose the wrong order.", "The moment on Ce is the spin alone, without the orbital moment, which opposes the spin and is usually larger."], "caution": "Some of these results are doubtful; see the notes after them.", "values": {"magnetic_order": "ferrimagnetic", "kind_of_order_is_decided_in_this_method": false, "net_moment_μB_per_formula_unit": 0.79, "magnetisation_T": 0.032, "site_moments_μB": {"Ce1": 0.86, "Ce2": [1.02, -1.02]}, "spin_polarisation_at_fermi_level_percent": 14, "list_of_orders": [{"order": "the ground state's order (spins opposed in all of the Ce2–Ce2 pairs at 4.25 Å, none of the Ce1–Ce1 pairs at 4.59 Å and half of the Ce1–Ce2 pairs at 6.03 Å)", "energy_meV_per_magnetic_atom": -2.5}, {"order": "spins opposed in half of the Ce2–Ce2 pairs at 4.25 Å, all of the Ce1–Ce1 pairs at 4.59 Å and half of the Ce1–Ce2 pairs at 6.03 Å", "energy_meV_per_magnetic_atom": -0.3}, {"order": "spins opposed in none of the Ce2–Ce2 pairs at 4.25 Å, none of the Ce1–Ce1 pairs at 4.59 Å and all of the Ce1–Ce2 pairs at 6.03 Å", "energy_meV_per_magnetic_atom": 0}]}, "structure": {"cell": {"a": 4.601, "b": 27.496, "c": 4.581}, "sites": [["Ce", "2a", 0, 0, 0], ["Ce", "4j", 0, 0.3153, 0.5], ["Ni", "4i", 0, 0.1279, 0], ["Sn", "2c", 0.5, 0, 0.5], ["Sn", "4i", 0, 0.2184, 0], ["Sn", "4i", 0, 0.4105, 0], ["Sn", "4j", 0, 0.089, 0.5]], "relaxed_in": "r²SCAN", "starting_structure": "a measured one from the Crystallography Open Database"}, "measured": ["The measured magnetic order of its Ce atoms is antiferromagnetic, by resistivity and magnetisation (Chevalier and Etourneau, Journal of Materials Chemistry, 1999).", "A real order can be non-collinear, or repeat over a longer distance than any of the few arrangements that are calculated."], "ground_state": {"method": "r²SCAN", "program": "dft", "energy_above_hull_meV_per_atom": 0}, "notes_on_the_results": {"notes": ["By their coarse meshes of k-points, the list's energies can be several meV off.", "The magnetic order is undecided, since the lowest states are too close to rank with confidence. One of them has opposed spins and no net moment, and the values are for another. Spins are opposed in all of the Ce2–Ce2 pairs at 4.27 Å and in none of the Ce1–Ce1 pairs at 4.58 Å.", "This is the lowest state found from ten collinear starts. The list's distances and energies, per Ce, are from rougher runs with fewer k-points, on the structure relaxed from parallel spins. With the two compared states relaxed and with the full k-points, this state lies 3.2 meV per Ce below the state that parallel spins led to. Some spins of a parallel start turned over by themselves, so there is no relaxed parallel state to compare with. The list leaves out further states, from +0.9 up.", "Its bands and formation energy have no values with spin–orbit coupling, since the run with it ended with other moments than the run without, which may or may not be the coupling's doing.", "The sizes of their spin moments in μB with the coupling, and in brackets without it, are: Ce 0.85 to 1.03 (0.87 to 1.04), net 1.34 (0.90) per formula unit."]}}